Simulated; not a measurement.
{"what": "the Ta 4f, Hf 4f and N 1s XPS lines at a defect", "defect": "interstitial H", "place": "1.8 Å from the electrode's outer plane at interface 1", "stack": "monoclinic HfO₂(001) between TaN(001) electrodes", "series": ["XPS lines: Interstitial H at the interface, for monoclinic HfO₂ between electrodes, by the electrode"], "model": "The clean cell has 310 atoms and an area of 132 Å², with sides of 11.5 and 11.6 Å. It repeats the electrode and the oxide with no vacuum, so it's a shorted capacitor with two interfaces, whose outer planes of metal are 19.0 Å apart. The electrode is 5 atomic planes of stoichiometric rock-salt TaN(001). It's strained by +3.4% and +2.0% in the plane, to fit the oxide, which has r²SCAN's lattice. The oxide has its exact formula, with no further oxygen for the electrode. From interface 1 to 2, its planes of 10 cations have 12, 18, 20, 20, 20, 19 and 11 O atoms before, between and after them. The electrode has drawn O outwards, so that the oxide's outer layers are rebuilt and have O vacancies of their own. The learned potential PET-MAD annealed its faces from 2200 K, with springs that kept the electrode whole and the layers from mixing. r²SCAN took the lowest of 2 such stacks, tried 28 local disturbances on it (none of the last round lowered it by over 0.06 eV), and relaxed its atoms and period. It is one model, and a real interface has many structures. ", "method": "XPS binding energies by ΔSCF in VASP 6.6.1, with plane waves to 420 eV and PAW potentials, in the meta-GGA r²SCAN, the meta-GGA LAK and the GGA PBEsol, each self-consistent. A binding energy is the total energy with one core electron taken from one atom, less the ground state's, with the atoms held. The valence electrons relax about the hole. The hole is spherical and has no spin, and the other core electrons are frozen, so there are no multiplets, spin–orbit splittings, satellites or widths. The structures were relaxed beforehand in our DFT code's r²SCAN. The runs have the one k-point (¼, ¼, 0), 0.2 eV of Gaussian smearing and no spin. The electron goes to the Fermi level, so the cell stays neutral. The hole's periodic images are removed by this study's own model of a Gaussian charge between grounded plates, with the oxide's calculated optical permittivity. The metal's electrons screen the hole, partly on its own atom, whose gain is counted in the bands within about 1 eV of the Fermi level. Holes are made only in the metal and within about 5.5 Å of it, since in so small a cell a further one and its images can pull the oxide's conduction band down to the Fermi level. The defect has the lowest form that a search found near its site, from starts that were built by rule or proposed by learned potentials. It's named as it was built, and its bonds show what it became. Only a few of the added and near atoms have a hole. Most near ones were picked for a bond to an added atom or for the largest change of their potential in our DFT code, so they aren't typical. The Fermi level sets its charge. Its own images are removed by that model too, with the static permittivity and a charge that is fitted to the far atoms' levels. The PAW files are H, Hf_sv_GW, N, O and Ta_sv_GW. Where mixing didn't settle, a run went on by direct minimisation, and any error from FEXCP is that first try's.", "known_errors": "Against measurements, this study's HSE06 values (r²SCAN's at metals) were off on average by 0.32 eV (28.4%) in 55 shifts of atoms at interfaces or defects (with the right sign in 50 of the 51 of 0.3 eV or more), 0.33 eV (12.1%) in 16 shifts between layers (with the right sign in 16 of the 16 of 0.3 eV or more) and 0.42 eV (42% of a typical shift of 1 eV) in 38 lines counted from another element's or from a metal's Fermi level. Our marks are 25% with nine right signs in ten for each of the first two groups, and 0.5 eV for the third. By those, the first misses. Without GeO₂'s values, whose miss led us to change Ge's PAW file, the first group was 0.29 eV (26.6%) off, and the first misses. 49 more measured values have no calculated one. A measured peak's assignment to a bonding is itself often inferred, and some were measured on another shell, as Ga's and Ge's 3d. As a test of the frozen core, HSE06's shifts between gas molecules were set against all-electron ΔSCF in PySCF: Ta 4f was, in one shift, 0.02 eV (1%) too small; Hf 4f was, on average over 3 shifts, 0.29 eV (21%) too large; N 1s was, on average over 5 shifts, 0.07 eV (2%) off. The oxide's binding energies include this model's interface dipole, and are probably too high: against 18 measurements, such stacks' barriers for electrons in our DFT code's HSE06 were 0.8 eV off on average (25%) with oxidised interfaces and 1.3 eV (42%) with stoichiometric ones, mostly too low. In r²SCAN, in two stacks on Ru, a 4 × 4 mesh of k-points lowered the metal's line by 0.12 to 0.13 eV, which can be most of a metal atom's shift, and six of the oxide's by up to 0.06 eV (6% of a shift of 1 eV). In four stacks, twice the area moved eight of the oxide's lines by −0.07 to +0.12 eV. It raised most those whose hole draws part of an electron into the oxide, as happens where the barrier is low. ", "notes": ["The electrode has drawn O outwards, so that the oxide's outer layers are rebuilt and have O vacancies of their own. ", "No value is given where the hole and its periodic images pull an empty level of the oxide down to the Fermi level, and so draw electrons from the metal, which sudden photoemission need not do. That is so in r²SCAN, LAK and PBEsol for Hf266 in the clean stack and Hf173 in the clean stack.", "A hole within 3.5 Å of the metal can take much of an electron from it. Its value is then that of this well-screened state, which lies up to about 1 eV under the poorly screened one, may hold only part of the line's intensity, and doesn't count in a mean line. That is so in r²SCAN, LAK and PBEsol for Hf292 in the clean stack, Hf144 in the clean stack, Hf150 in the clean stack, Hf144 with the defect and Hf150 with the defect."], "conventions": "A shift is positive where the binding energy is higher, and counts from a layer's mean line in the clean stack: Ta 4f and N 1s from that of the electrode and Hf 4f from that of the monoclinic HfO₂(001). A mean line is that of the layer's regular inner atoms, with their mean initial state and the mean screening of up to three of them. In the oxide they are those 3 to 5.5 Å from the metal, which screens them more than it would a thick film, and so unevenly that this zero is uncertain by a few tenths of an eV. A shift's initial-state part is that of the core's Kohn–Sham level in the ground state, and its final-state part is the rest, which comes from how the hole is screened. Each binding energy is calculated as a difference from the same line in a gas, and put on an absolute scale by the measured N 1s at 405.56 eV in NH₃ (as given in Huang, J. Chem. Theory Comput., 20, 7990, 2024). A shift uses no measured value. Bader charges are our DFT code's, in r²SCAN, without the hole. Atoms keep their numbers in the clean stack. A depth counts from the plane that divides two layers, which an interface's own atoms can lie on either side of. Added atoms follow the last. A change is an atom's binding energy with the defect, less its own in the clean stack. Places in Å count from the defect's centre, with z across the layers.", "mean_lines_of_the_clean_stack": [{"line": "Ta 4f", "layer": "electrode", "inner_atoms": 15, "of_which_a_hole_counts_in_the_mean": 1, "shift_eV": "the zero", "Ta 4f binding energy from the Fermi level, less that of gaseous TaF₅ from the vacuum, eV": {"r²SCAN": -11.95, "LAK": -11.87, "PBEsol": -11.5}}, {"line": "N 1s", "layer": "electrode", "inner_atoms": 13, "of_which_a_hole_counts_in_the_mean": 1, "shift_eV": "the zero", "N 1s binding energy from the Fermi level, eV": {"r²SCAN": 397.71, "LAK": 397.64, "PBEsol": 398.01}, "standard_deviation_of_their_initial_state_shifts_in_PBEsol_eV": 0.23}, {"line": "Hf 4f", "layer": "monoclinic HfO₂(001)", "inner_atoms": 15, "of_which_a_hole_counts_in_the_mean": 0, "shift_eV": "the zero", "standard_deviation_of_their_initial_state_shifts_in_PBEsol_eV": 0.36}], "the_same_atoms_in_the_clean_stack": [{"atom": "Ta123", "place": "in the electrode's outer plane at interface 1", "bonds_angstrom": {"N105": 2.06, "N89": 2.115, "N111": 2.179, "N120": 2.187, "N112": 2.551, "Hf150": 3.302}, "bader_charge": 1.51, "Ta 4f shift, eV": {"r²SCAN": 0.14, "LAK": 0.17, "PBEsol": 0.09}, "parts_of_PBEsol's_shift_eV": {"initial_state": 0.06, "final_state": 0.03}, "Ta 4f binding energy from the Fermi level, less that of gaseous TaF₅ from the vacuum, eV": {"r²SCAN": -11.81, "LAK": -11.7, "PBEsol": -11.41}}, {"atom": "Hf144", "place": "2.4 Å into the monoclinic HfO₂(001) from the electrode's outer plane at interface 1", "bonds_angstrom": {"O134": 2.039, "O159": 2.103, "O138": 2.107, "O153": 2.266, "N111": 2.268}, "bader_charge": 2.46, "Hf 4f binding energy from the Fermi level, less that of gaseous HfF₄ from the vacuum, eV": {"r²SCAN": -8.35, "LAK": -8.22, "PBEsol": -8.34}, "its_gain_of_electrons_with_the_hole_in_r²SCAN": 0.51}, {"atom": "Hf150", "place": "3.0 Å into the monoclinic HfO₂(001) from the electrode's outer plane at interface 1", "bonds_angstrom": {"O151": 2.063, "O140": 2.067, "O170": 2.074, "O159": 2.206, "O165": 2.36, "Ta123": 3.302}, "bader_charge": 2.39, "Hf 4f binding energy from the Fermi level, less that of gaseous HfF₄ from the vacuum, eV": {"r²SCAN": -8.23, "LAK": -8.12, "PBEsol": -8.19}, "its_gain_of_electrons_with_the_hole_in_r²SCAN": 0.62}, {"atom": "N105", "place": "0.3 Å outside the electrode's outer plane at interface 1", "bonds_angstrom": {"Ta123": 2.06, "Ta109": 2.115, "Ta110": 2.254, "Ta130": 2.286, "Ta81": 2.358}, "bader_charge": -1.75, "N 1s shift, eV": {"r²SCAN": 0.48, "LAK": 0.51, "PBEsol": 0.41}, "parts_of_PBEsol's_shift_eV": {"initial_state": 0.45, "final_state": -0.04}, "N 1s binding energy from the Fermi level, eV": {"r²SCAN": 398.19, "LAK": 398.15, "PBEsol": 398.41}}], "with_the_defect": [{"place": "1.8 Å into the monoclinic HfO₂(001) from the electrode's outer plane at interface 1", "new_bonds_angstrom": {"N105–Hf145": 2.15, "Ta123–H311": 1.91, "Hf144–H311": 2.3, "Hf150–H311": 1.97}, "broken_bonds_angstrom": {"Ta81–N105": 3.08, "Hf145–O169": 3.01}, "atoms_with_a_hole": [{"atom": "Ta123", "which": "bonded to the added H", "place": "in the electrode's outer plane at interface 1", "bonds_angstrom": {"H311": 1.909, "N89": 2.081, "N111": 2.201, "N120": 2.236, "N105": 2.256, "N112": 2.479, "Ta110": 2.842}, "bader_charge": 1.8, "Ta 4f shift, eV": {"r²SCAN": 0.08, "PBEsol": 0.04}, "parts_of_PBEsol's_shift_eV": {"initial_state": -0.03, "final_state": 0.07}, "Ta 4f binding energy from the Fermi level, less that of gaseous TaF₅ from the vacuum, eV": {"r²SCAN": -11.86, "LAK": -11.76, "PBEsol": -11.47}, "change_eV": {"r²SCAN": -0.05, "LAK": -0.06, "PBEsol": -0.05}, "parts_of_PBEsol's_change_eV": {"initial_state": -0.09, "final_state": 0.04}}, {"atom": "Hf144", "which": "bonded to the added H", "place": "2.5 Å into the monoclinic HfO₂(001) from the electrode's outer plane at interface 1", "bonds_angstrom": {"O134": 2.013, "O153": 2.057, "O159": 2.076, "O138": 2.105, "H311": 2.295, "N111": 2.428}, "bader_charge": 2.65, "Hf 4f binding energy from the Fermi level, less that of gaseous HfF₄ from the vacuum, eV": {"r²SCAN": -7.86, "LAK": -7.71, "PBEsol": -7.89}, "its_gain_of_electrons_with_the_hole_in_r²SCAN": 0.7, "change_eV": {"r²SCAN": 0.5, "LAK": 0.5, "PBEsol": 0.45}}, {"atom": "Hf150", "which": "bonded to the added H", "place": "3.2 Å into the monoclinic HfO₂(001) from the electrode's outer plane at interface 1", "bonds_angstrom": {"H311": 1.971, "O170": 1.992, "O151": 2.019, "O140": 2.056, "O159": 2.257, "O165": 2.259}, "bader_charge": 2.64, "Hf 4f binding energy from the Fermi level, less that of gaseous HfF₄ from the vacuum, eV": {"r²SCAN": -8.03, "LAK": -7.89, "PBEsol": -8.05}, "its_gain_of_electrons_with_the_hole_in_r²SCAN": 0.8, "change_eV": {"r²SCAN": 0.2, "LAK": 0.24, "PBEsol": 0.13}, "parts_of_PBEsol's_change_eV": {"initial_state": 0.05, "final_state": 0.08}}, {"atom": "N105", "which": "2.7 Å from the defect's centre", "place": "1.0 Å outside the electrode's outer plane at interface 1", "bonds_angstrom": {"Hf145": 2.146, "Ta123": 2.256, "Ta130": 2.27, "Ta110": 2.305, "Ta109": 2.32}, "bader_charge": -1.65, "N 1s shift, eV": {"r²SCAN": -0.25, "LAK": -0.26, "PBEsol": -0.26}, "parts_of_PBEsol's_shift_eV": {"initial_state": -0.26, "final_state": 0.0}, "N 1s binding energy from the Fermi level, eV": {"r²SCAN": 397.46, "LAK": 397.38, "PBEsol": 397.75}, "change_eV": {"r²SCAN": -0.73, "LAK": -0.77, "PBEsol": -0.66}, "parts_of_PBEsol's_change_eV": {"final_state": 0.05}}], "near_atoms_angstrom": {"H311": [0.0, 0.0, 0.0], "Ta123": [-0.57, -1.82], "Hf150": [-1.43, 0.1, 1.36], "Hf144": [2.07, 0.69], "O159": [0.66, 0.32, 2.19], "N111": [1.94, -1.67], "N105": [0.36, -2.53, -0.8], "N112": [-0.45, 1.88, -1.96], "O140": [-2.24, 1.65, 0.27], "O134": [1.47, 2.52], "N120": [-2.33, -0.77, -1.68], "O138": [2.81, -1.23, 0.25], "O165": [-0.96, -1.79, 2.5], "Ta116": [1.59, 2.41, -1.92], "Ta130": [2.34, -2.0, -1.77], "Ta124": [-2.58, 1.67, -1.83], "O170": [-1.66, 1.14, 3.04]}, "PBEsol's initial-state changes of the near atoms' lines, with no hole, eV": {"Ta123 4f": -0.09, "Hf150 4f": 0.05, "O159 1s": 0.05, "N111 1s": 0.05, "N112 1s": 0.09, "O140 1s": -0.01, "O134 1s": 0.1, "O138 1s": 0.02, "Ta116 4f": 0.08, "Ta124 4f": 0.04}}], "agreement_of_the_functionals_on_the_changes": {"margin": 0.1, "all methods": {"on_each_atom's_sign": {"agree": 3, "disagree": 0, "too_close_to_tell": 1}, "on_each_pair's_order": {"agree": 6, "disagree": 0}}, "LAK against r²SCAN": {"on_each_atom's_sign": {"agree": 3, "disagree": 0, "too_close_to_tell": 1}, "on_each_pair's_order": {"agree": 6, "disagree": 0}, "mean_difference": -0.0025, "mean_absolute_difference_as_percent_of_the_mean_size": 6.1, "mean_absolute_difference_in_changes_between_atoms_as_percent_of_their_mean_size": 6.3}, "PBEsol against r²SCAN": {"on_each_atom's_sign": {"agree": 3, "disagree": 0, "too_close_to_tell": 1}, "on_each_pair's_order": {"agree": 6, "disagree": 0}, "mean_difference": -0.0125, "mean_absolute_difference_as_percent_of_the_mean_size": 12.8, "mean_absolute_difference_in_changes_between_atoms_as_percent_of_their_mean_size": 11.9}}, "median minutes for one hole on 32 CPUs, with each functional starting from the last one's orbitals": {"PBEsol": 23.1, "r²SCAN": 16.3, "LAK": 18.9}, "run_times": ["single points of the ground state in VASP, in PBEsol, then r²SCAN, then LAK, 2 runs (310 to 311 atoms): 1,639 to 1,907 s each on 32 vCPUs (AMD EPYC).", "single points with a core hole in VASP, in PBEsol, then r²SCAN, then LAK, 13 runs (310 to 311 atoms): 1,934 to 6,089 s each on 32 vCPUs (AMD EPYC, Intel Xeon)."]}